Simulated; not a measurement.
{"formula": "Zn2Sn2As3N", "space_group": "C2", "property": "Bader charges", "method": {"name": "r²SCAN, with Bader's analysis of the density", "program": "our DFT code", "known_error": "In our tests on over 100 crystals, our DFT code's and VASP's mean charges of an element differed by 0.01 e in the median, and by about 0.3 e at most, in perchlorates, where our DFT code's match a calculation with all the electrons."}, "notes": ["A Bader charge is not an oxidation state: in a salt it's usually smaller, and in an alloy it also counts how the atoms share the space.", "Our own script averages the atoms' charges, and gives any maximum of the density on a bond between two like atoms of a non-metal or metalloid to those atoms.", "Electrons between the atoms, as in an electride, count as an atom's unless the density has a maximum there.", "The values leave out spin–orbit coupling."], "caution": "The crystal's structure or ground state is in some doubt; see the notes after the results.", "structure": {"cell": {"a": 12.356, "b": 5.621, "c": 5.576, "beta": 116.45}, "sites": [["Zn", "4c", 0.1066, 0, 0.8103], ["Sn", "4c", 0.1169, 0.4271, 0.3949], ["As", "2a", 0, 0.7284, 0], ["As", "4c", 0.2488, 0.7098, 0.7829], ["N", "2b", 0, 0.2142, 0.5]], "relaxed_in": "r²SCAN", "starting_structure": "a calculated one from the Open Quantum Materials Database"}, "values": {"mean_charges_e": {"Zn": 0.74, "Sn": 1.08, "As": -0.72, "N": -1.47}, "mean_basin_volumes_Å3": {"Zn": 14.7, "Sn": 21.6, "As": 28.4, "N": 15.6}}, "ground_state": {"method": "r²SCAN", "program": "our DFT code", "energy_above_hull_meV_per_atom": 92, "magnetic_order": "none"}, "notes_on_the_results": {"notes": ["The remaining notes are on the crystal's structure and ground state.", "The ground state's bands, in r²SCAN, touch or overlap only slightly, and that functional can close a real gap."]}, "run_times": {"this_property": ["Our DFT code, r²SCAN single point with Bader charges (8 atoms, 576 k-points): 20 s on 16 vCPUs (AMD EPYC)."]}}